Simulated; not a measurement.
{"formula": "Mn2C", "space_group": "P-31m", "property": "plasma frequency and Fermi velocity", "method": {"name": "r²SCAN", "program": "The DFT code and BoltzTraP2 26.3.1", "known_error": "In our tests on 28 metals, its plasma frequencies missed the measured ones by 13% in the median and were mostly too high, most of all in the magnets Fe and FeSn, at 1.7 and 2.6 times the measured."}, "notes": ["BoltzTraP2 interpolated the bands from 280 irreducible k-points. The sums over the Fermi surface are at 300 K, without spin–orbit coupling. The plasma frequency is Drude's, unscreened. All electrons are taken to have one mean free path λ, which isn't calculated. Correlations that make electrons heavier are left out.", "These are the figures of the magnetic order that is given, and can change much with that order.", "The remaining notes are on the crystal's structure and ground state.", "r²SCAN can give a metal moments that are too large, or that the real one lacks, and can choose the wrong order."], "caution": "The crystal's structure or ground state is in some doubt; see the notes after the results.", "structure": {"cell": {"a": 4.908, "c": 4.482}, "sites": [["Mn", "6k", 0.3359, 0, 0.2495], ["C", "1a", 0, 0, 0], ["C", "2d", "1/3", "2/3", 0.5]], "relaxed_in": "r²SCAN", "starting_structure": "a calculated one from the Open Quantum Materials Database"}, "values": {"plasma_frequency_eV": 3.39, "rms_fermi_velocity_1e5_m_per_s": 2.84, "resistivity_times_mean_free_path_1e-16_ohm_m2": 15.0, "lowest_plasma_frequency_eV": 3.13, "highest_plasma_frequency_eV": 3.85, "resistivity_times_mean_free_path_along_best_axis_1e-16_ohm_m2": 11.9, "resistivity_times_mean_free_path_along_worst_axis_1e-16_ohm_m2": 17.3, "spin_polarisation_of_current_percent": 55}, "ground_state": {"method": "r²SCAN", "program": "dft", "energy_above_hull_meV_per_atom": 37, "magnetic_order": "ferromagnetic"}, "notes_on_the_results": {"notes": ["The plasma frequency is 3.13 eV in the ab plane and 3.85 along c, with a root mean square of 3.39.", "The resistivity times λ is 17.3 × 10⁻¹⁶ Ω m² in the ab plane and 11.9 along c, with a harmonic mean of 15.0.", "The mean plasma frequency is 2.99 eV for the majority spin and 1.60 eV for the minority spin, which add in squares. In these sums the two spins have 0.18 and 0.39 states per eV and atom, with root-mean-square velocities of 4.48 and 1.62 × 10⁵ m/s. With one relaxation time, the current's spin polarisation is 55%, in favour of the majority spin.", "The remaining notes are on the crystal's structure and ground state.", "The crystal lies 37 meV per atom above another structure of this formula, one built by analogy with a form of Fe₂C, in space group Pnnm."]}, "run_times": {"this_property": ["r²SCAN single point with band energies, 3 runs (9 atoms, 1,100 k-points, spin-polarised): from 12 s (bands at 124 k-points) to 25 s (bands at 320 k-points) on 16 vCPUs (AMD EPYC), summing to 52 s.", "BoltzTraP2, band interpolation and Boltzmann transport, 2 runs (9 atoms, 11 bands): 6 s (124 irreducible k-points) and 6 s (280 irreducible k-points) on 4 vCPUs (AMD EPYC).", "Together these used 15 vCPU-minutes."]}}